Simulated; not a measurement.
{"material": "amorphous Si₀.₇Sn₀.₃O₂ on GaN", "family": "amorphous insulators on GaN and silicon carbide", "design": {"channel": "GaN", "host": "Si", "guest": "Sn", "share": 0.3, "nitrogen": 0}, "what": "one periodic stack of amorphous Si₀.₇Sn₀.₃O₂ and GaN(0001), with two interfaces", "formula": "Ga120Sn12H18N120O89Si28", "method": "Quenched from the melt with the learned potential PET-MAD, and partly relaxed in r²SCAN with the channel's inner planes held. The barriers use this stack's line-up, HSE06 edges for the channel, and dielectric-dependent PBE0 edges for the vibrating glass. The channel is two mirrored halves, whose backs are capped with hydrogen and face each other across a gap.", "check_against_measurements": {"summary": "Barriers for holes were compared with 18 photoemission values from three groups, mostly of simple oxides on GaN. A change of insulator within one group's values was 0.63 eV off, against 1.03 eV for predicting no change, but among the metal oxides alone it was hardly better than predicting no change. Barriers for electrons failed the same check (1.6 eV off, no better than no change), and oxynitrides, the interface's own dipole and the other properties are unchecked.", "properties": {"barrier for holes": {"bar": "missed, with an error in a change of 0.63 eV, where 0.5 was allowed and predicting no change gives 1.03", "least_change_taken_as_resolved": "0.65 eV"}}, "failed": {"barrier for electrons": "an error in a change of 1.63 eV, against a bar of 0.50 and 1.60 for predicting no change"}}, "known_limit": "Against 12 measured cases on GaN and SiC, ten of this method's conduction edges were within about 0.8 eV, as often high as low. MgO's was about 3 eV too low, and that of an oxide of Al and Ti 1.5 eV too high. So a change in the barrier for electrons between insulators was no better than predicting none.", "caveats": ["By our own rule, a cell is partly crystallised if its cations' strongest Bragg peak is over half a perfect crystal's. Glassy ones have 0.15 to 0.4 of it, and some lie between.", "The hybrid's gaps of these glasses can miss those of real films by about 2 eV either way. Silica's is 9.9 eV against a measured 8.9 (Afanas'ev and Stesmans, 2000), and MgO's barriers on GaN are 2.3 eV for holes and 0.1 for electrons, against a measured 1.2 and 2.8 (Supardan and colleagues, 2019)."], "against_photoemission": "This very pair wasn't compared. In the check's SiO₂ on GaN, the barrier for holes is within 0.1 eV of the median of 2 series of measurements (whose values span 1.2 eV). This design may miss by another amount.", "quench_ps": 13.8, "partly_crystallised": false, "strongest_bragg_peak_of_the_cations": 0.183, "barriers_ev": {"electrons": 1.269, "holes": 2.424}, "r2scan_gap_at_one_k_point_ev": 0.003, "largest_force_left_ev_angstrom": 0.086, "structure_from_learned_potential": {"lattice_angstrom": [[9.567, 5.524, 0.0], [-9.567, 5.524, 0.0], [0.0, 0.0, 49.654]], "sites_fractional": [["Ga", 0.9947, 0.4967, 0.5641], ["Ga", 0.1692, 0.8352, 0.5663], ["Ga", 0.9959, 0.0013, 0.5641], ["Ga", 0.1621, 0.3319, 0.5646], ["Ga", 0.3335, 0.6643, 0.5652], ["Ga", 0.328, 0.1661, 0.567], ["Ga", 0.4964, 0.4986, 0.5644], ["Ga", 0.6699, 0.8337, 0.565], ["Ga", 0.506, 0.0023, 0.5673], ["Ga", 0.662, 0.3321, 0.5647], ["Ga", 0.8308, 0.6635, 0.5666], ["Ga", 0.8317, 0.1725, 0.5637], ["N", 0.1677, 0.6671, 0.5522], ["N", 0.3375, 0.0026, 0.5538], ["N", 0.1623, 0.1645, 0.5512], ["N", 0.3303, 0.4984, 0.5519], ["N", 0.5002, 0.8308, 0.5529], ["N", 0.4909, 0.3308, 0.5517], ["N", 0.665, 0.6641, 0.5517], ["N", 0.8315, 0.0032, 0.5514], ["N", 0.6626, 0.1675, 0.5509], ["N", 0.8299, 0.4983, 0.5513], ["N", 0.999, 0.8338, 0.5535], ["N", 0.0001, 0.3344, 0.5507], ["Ga", 0.1669, 0.6668, 0.5133], ["Ga", 0.3348, 0.0011, 0.5142], ["Ga", 0.1667, 0.1665, 0.5128], ["Ga", 0.333, 0.4998, 0.5129], ["Ga", 0.5001, 0.8334, 0.5136], ["Ga", 0.4983, 0.3325, 0.5131], ["Ga", 0.6668, 0.6661, 0.5131], ["Ga", 0.8332, 0.0006, 0.5127], ["Ga", 0.6655, 0.1667, 0.5127], ["Ga", 0.8325, 0.4995, 0.5129], ["Ga", 0.9998, 0.8329, 0.5137], ["Ga", 0.0002, 0.3335, 0.5125], ["N", 0.0, 0.5, 0.4999], ["N", 0.1667, 0.8333, 0.4999], ["N", 0.0, 0.0, 0.4999], ["N", 0.1667, 0.3333, 0.4999], ["N", 0.3333, 0.6667, 0.4999], ["N", 0.3333, 0.1667, 0.4999], ["N", 0.5, 0.5, 0.4999], ["N", 0.6667, 0.8333, 0.4999], ["N", 0.5, 0.0, 0.4999], ["N", 0.6667, 0.3333, 0.4999], ["N", 0.8333, 0.6667, 0.4999], ["N", 0.8333, 0.1667, 0.4999], ["Ga", 0.0, 0.5, 0.4604], ["Ga", 0.1667, 0.8333, 0.4604], ["Ga", 0.0, 0.0, 0.4604], ["Ga", 0.1667, 0.3333, 0.4604], ["Ga", 0.3333, 0.6667, 0.4604], ["Ga", 0.3333, 0.1667, 0.4604], ["Ga", 0.5, 0.5, 0.4604], ["Ga", 0.6667, 0.8333, 0.4604], ["Ga", 0.5, 0.0, 0.4604], ["Ga", 0.6667, 0.3333, 0.4604], ["Ga", 0.8333, 0.6667, 0.4604], ["Ga", 0.8333, 0.1667, 0.4604], ["N", 0.1667, 0.6667, 0.4476], ["N", 0.3333, 1.0, 0.4476], ["N", 0.1667, 0.1667, 0.4476], ["N", 0.3333, 0.5, 0.4476], ["N", 0.5, 0.8333, 0.4476], ["N", 0.5, 0.3333, 0.4476], ["N", 0.6667, 0.6667, 0.4476], ["N", 0.8333, 1.0, 0.4476], ["N", 0.6667, 0.1667, 0.4476], ["N", 0.8333, 0.5, 0.4476], ["N", 0.0, 0.8333, 0.4476], ["N", 1.0, 0.3333, 0.4476], ["Ga", 0.1667, 0.6667, 0.4081], ["Ga", 0.3333, 1.0, 0.4081], ["Ga", 0.1667, 0.1667, 0.4081], ["Ga", 0.3333, 0.5, 0.4081], ["Ga", 0.5, 0.8333, 0.4081], ["Ga", 0.5, 0.3333, 0.4081], ["Ga", 0.6667, 0.6667, 0.4081], ["Ga", 0.8333, 1.0, 0.4081], ["Ga", 0.6667, 0.1667, 0.4081], ["Ga", 0.8333, 0.5, 0.4081], ["Ga", 0.0, 0.8333, 0.4081], ["Ga", 1.0, 0.3333, 0.4081], ["N", 0.0, 0.5, 0.3953], ["N", 0.1667, 0.8333, 0.3953], ["N", 0.0, 0.0, 0.3953], ["N", 0.1667, 0.3333, 0.3953], ["N", 0.3333, 0.6667, 0.3953], ["N", 0.3333, 0.1667, 0.3953], ["N", 0.5, 0.5, 0.3953], ["N", 0.6667, 0.8333, 0.3953], ["N", 0.5, 0.0, 0.3953], ["N", 0.6667, 0.3333, 0.3953], ["N", 0.8333, 0.6667, 0.3953], ["N", 0.8333, 0.1667, 0.3953], ["Ga", 0.0, 0.5, 0.3558], ["Ga", 0.1667, 0.8333, 0.3558], ["Ga", 0.0, 0.0, 0.3558], ["Ga", 0.1667, 0.3333, 0.3558], ["Ga", 0.3333, 0.6667, 0.3558], ["Ga", 0.3333, 0.1667, 0.3558], ["Ga", 0.5, 0.5, 0.3558], ["Ga", 0.6667, 0.8333, 0.3558], ["Ga", 0.5, 0.0, 0.3558], ["Ga", 0.6667, 0.3333, 0.3558], ["Ga", 0.8333, 0.6667, 0.3558], ["Ga", 0.8333, 0.1667, 0.3558], ["N", 0.1667, 0.6667, 0.3429], ["N", 0.3333, 1.0, 0.3429], ["N", 0.1667, 0.1667, 0.3429], ["N", 0.3333, 0.5, 0.3429], ["N", 0.5, 0.8333, 0.3429], ["N", 0.5, 0.3333, 0.3429], ["N", 0.6667, 0.6667, 0.3429], ["N", 0.8333, 1.0, 0.3429], ["N", 0.6667, 0.1667, 0.3429], ["N", 0.8333, 0.5, 0.3429], ["N", 0.0, 0.8333, 0.3429], ["N", 1.0, 0.3333, 0.3429], ["H", 0.3333, 1.0, 0.3224], ["H", 0.1667, 0.1667, 0.3224], ["H", 0.3333, 0.5, 0.3224], ["H", 0.5, 0.8333, 0.3224], ["H", 0.6667, 0.6667, 0.3224], ["H", 0.6667, 0.1667, 0.3224], ["H", 0.8333, 0.5, 0.3224], ["H", 0.0, 0.8333, 0.3224], ["H", 1.0, 0.3333, 0.3224], ["Ga", 0.9995, 0.5045, 0.0003], ["Ga", 0.1667, 0.8316, 0.9995], ["Ga", 0.0005, 0.0025, 0.9945], ["Ga", 0.1562, 0.3208, 0.0019], ["Ga", 0.3309, 0.6625, 0.9996], ["Ga", 0.3331, 0.1639, 0.0006], ["Ga", 0.4958, 0.4982, 0.0015], ["Ga", 0.6654, 0.8368, 0.9973], ["Ga", 0.4981, 0.9979, 0.002], ["Ga", 0.6578, 0.3269, 0.0015], ["Ga", 0.8293, 0.6617, 0.9984], ["Ga", 0.834, 0.1691, 0.9984], ["N", 0.1679, 0.6667, 0.0133], ["N", 0.3325, 0.9973, 0.0144], ["N", 0.1642, 0.1573, 0.0135], ["N", 0.3251, 0.492, 0.0129], ["N", 0.4982, 0.83, 0.0129], ["N", 0.4937, 0.3314, 0.0148], ["N", 0.668, 0.6709, 0.0119], ["N", 0.8353, 0.0023, 0.0111], ["N", 0.6649, 0.1643, 0.0137], ["N", 0.8282, 0.4973, 0.0129], ["N", 0.9959, 0.829, 0.0108], ["N", 0.9952, 0.3366, 0.0133], ["Ga", 0.1674, 0.6673, 0.0521], ["Ga", 0.3331, 0.9997, 0.0526], ["Ga", 0.1659, 0.1639, 0.052], ["Ga", 0.332, 0.4988, 0.0521], ["Ga", 0.5004, 0.8327, 0.0519], ["Ga", 0.4986, 0.3326, 0.0529], ["Ga", 0.6681, 0.6684, 0.0515], ["Ga", 0.8347, 0.0005, 0.0506], ["Ga", 0.667, 0.1665, 0.0524], ["Ga", 0.8328, 0.5003, 0.052], ["Ga", 0.9995, 0.8334, 0.0507], ["Ga", 0.9986, 0.3337, 0.0522], ["N", 0.0, 0.5, 0.0652], ["N", 0.1667, 0.8333, 0.0652], ["N", 0.0, 0.0, 0.0652], ["N", 0.1667, 0.3333, 0.0652], ["N", 0.3333, 0.6667, 0.0652], ["N", 0.3333, 0.1667, 0.0652], ["N", 0.5, 0.5, 0.0652], ["N", 0.6667, 0.8333, 0.0652], ["N", 0.5, 0.0, 0.0652], ["N", 0.6667, 0.3333, 0.0652], ["N", 0.8333, 0.6667, 0.0652], ["N", 0.8333, 0.1667, 0.0652], ["Ga", 0.0, 0.5, 0.1046], ["Ga", 0.1667, 0.8333, 0.1046], ["Ga", 0.0, 0.0, 0.1046], ["Ga", 0.1667, 0.3333, 0.1046], ["Ga", 0.3333, 0.6667, 0.1046], ["Ga", 0.3333, 0.1667, 0.1046], ["Ga", 0.5, 0.5, 0.1046], ["Ga", 0.6667, 0.8333, 0.1046], ["Ga", 0.5, 0.0, 0.1046], ["Ga", 0.6667, 0.3333, 0.1046], ["Ga", 0.8333, 0.6667, 0.1046], ["Ga", 0.8333, 0.1667, 0.1046], ["N", 0.1667, 0.6667, 0.1175], ["N", 0.3333, 1.0, 0.1175], ["N", 0.1667, 0.1667, 0.1175], ["N", 0.3333, 0.5, 0.1175], ["N", 0.5, 0.8333, 0.1175], ["N", 0.5, 0.3333, 0.1175], ["N", 0.6667, 0.6667, 0.1175], ["N", 0.8333, 1.0, 0.1175], ["N", 0.6667, 0.1667, 0.1175], ["N", 0.8333, 0.5, 0.1175], ["N", 0.0, 0.8333, 0.1175], ["N", 1.0, 0.3333, 0.1175], ["Ga", 0.1667, 0.6667, 0.1569], ["Ga", 0.3333, 1.0, 0.1569], ["Ga", 0.1667, 0.1667, 0.1569], ["Ga", 0.3333, 0.5, 0.1569], ["Ga", 0.5, 0.8333, 0.1569], ["Ga", 0.5, 0.3333, 0.1569], ["Ga", 0.6667, 0.6667, 0.1569], ["Ga", 0.8333, 1.0, 0.1569], ["Ga", 0.6667, 0.1667, 0.1569], ["Ga", 0.8333, 0.5, 0.1569], ["Ga", 0.0, 0.8333, 0.1569], ["Ga", 1.0, 0.3333, 0.1569], ["N", 0.0, 0.5, 0.1698], ["N", 0.1667, 0.8333, 0.1698], ["N", 0.0, 0.0, 0.1698], ["N", 0.1667, 0.3333, 0.1698], ["N", 0.3333, 0.6667, 0.1698], ["N", 0.3333, 0.1667, 0.1698], ["N", 0.5, 0.5, 0.1698], ["N", 0.6667, 0.8333, 0.1698], ["N", 0.5, 0.0, 0.1698], ["N", 0.6667, 0.3333, 0.1698], ["N", 0.8333, 0.6667, 0.1698], ["N", 0.8333, 0.1667, 0.1698], ["Ga", 0.0, 0.5, 0.2092], ["Ga", 0.1667, 0.8333, 0.2092], ["Ga", 0.0, 0.0, 0.2092], ["Ga", 0.1667, 0.3333, 0.2092], ["Ga", 0.3333, 0.6667, 0.2092], ["Ga", 0.3333, 0.1667, 0.2092], ["Ga", 0.5, 0.5, 0.2092], ["Ga", 0.6667, 0.8333, 0.2092], ["Ga", 0.5, 0.0, 0.2092], ["Ga", 0.6667, 0.3333, 0.2092], ["Ga", 0.8333, 0.6667, 0.2092], ["Ga", 0.8333, 0.1667, 0.2092], ["N", 0.1667, 0.6667, 0.2221], ["N", 0.3333, 1.0, 0.2221], ["N", 0.1667, 0.1667, 0.2221], ["N", 0.3333, 0.5, 0.2221], ["N", 0.5, 0.8333, 0.2221], ["N", 0.5, 0.3333, 0.2221], ["N", 0.6667, 0.6667, 0.2221], ["N", 0.8333, 1.0, 0.2221], ["N", 0.6667, 0.1667, 0.2221], ["N", 0.8333, 0.5, 0.2221], ["N", 0.0, 0.8333, 0.2221], ["N", 1.0, 0.3333, 0.2221], ["H", 0.3333, 1.0, 0.2427], ["H", 0.1667, 0.1667, 0.2427], ["H", 0.3333, 0.5, 0.2427], ["H", 0.5, 0.8333, 0.2427], ["H", 0.6667, 0.6667, 0.2427], ["H", 0.6667, 0.1667, 0.2427], ["H", 0.8333, 0.5, 0.2427], ["H", 0.0, 0.8333, 0.2427], ["H", 1.0, 0.3333, 0.2427], ["O", 0.2339, 0.4297, 0.7434], ["O", 0.2622, 0.6443, 0.7026], ["Si", 0.8367, 0.9329, 0.6211], ["O", 0.4777, 0.904, 0.781], ["Si", 0.6206, 0.4578, 0.9525], ["Si", 0.8236, 0.2523, 0.9342], ["O", 0.8525, 0.8855, 0.9109], ["O", 0.6911, 0.0523, 0.8562], ["O", 0.7299, 0.1271, 0.7875], ["O", 0.6642, 0.1774, 0.642], ["Si", 0.2105, 0.2896, 0.6691], ["Si", 0.9198, 0.6152, 0.8836], ["O", 0.7435, 0.8233, 0.7068], ["Si", 0.0899, 0.2632, 0.9409], ["Sn", 0.1338, 0.4539, 0.7136], ["O", 0.6133, 0.3237, 0.9664], ["Si", 0.9382, 0.411, 0.8507], ["O", 0.2035, 0.8519, 0.9636], ["O", 0.9131, 0.0965, 0.828], ["Si", 0.3313, 0.9975, 0.9532], ["O", 0.7845, 0.3066, 0.6865], ["O", 0.8243, 0.2023, 0.5988], ["Sn", 0.6642, 0.4932, 0.6203], ["O", 0.7841, 0.8769, 0.8589], ["O", 0.524, 0.511, 0.9656], ["Sn", 0.6924, 0.9527, 0.7237], ["O", 0.1678, 0.1673, 0.7428], ["O", 0.7281, 0.8292, 0.599], ["O", 0.7956, 0.5879, 0.9582], ["Si", 0.8076, 0.2895, 0.7179], ["Si", 0.1483, 0.1715, 0.614], ["O", 0.1039, 0.9312, 0.913], ["O", 0.306, 0.1109, 0.8784], ["Sn", 0.6046, 0.962, 0.9385], ["O", 0.3476, 0.7033, 0.8671], ["O", 0.9234, 0.7563, 0.8737], ["O", 0.692, 0.8981, 0.761], ["Si", 0.9087, 0.5455, 0.9424], ["O", 0.0704, 0.135, 0.9229], ["O", 0.0382, 0.4066, 0.8273], ["O", 0.6584, 0.6527, 0.8866], ["Si", 0.2458, 0.9733, 0.8973], ["O", 0.8739, 0.6785, 0.6943], ["Si", 0.2939, 0.7098, 0.6725], ["O", 0.1582, 0.6044, 0.6543], ["O", 0.3217, 0.1292, 0.9645], ["O", 0.5163, 0.9271, 0.7112], ["O", 0.2194, 0.8416, 0.8786], ["O", 0.6621, 0.892, 0.8143], ["O", 0.3035, 0.8606, 0.6713], ["O", 0.5811, 0.3407, 0.7784], ["O", 0.6654, 0.8616, 0.9611], ["O", 0.2804, 0.3183, 0.7872], ["O", 0.1898, 0.828, 0.6023], ["Sn", 0.1497, 0.6508, 0.6172], ["Sn", 0.9142, 0.2402, 0.8049], ["Si", 0.4482, 0.2257, 0.8637], ["O", 0.9889, 0.0331, 0.6031], ["O", 0.7143, 0.1259, 0.915], ["O", 0.4787, 0.9994, 0.9639], ["Sn", 0.77, 0.738, 0.6727], ["O", 0.6862, 0.4249, 0.6551], ["Si", 0.8059, 0.7959, 0.8832], ["O", 0.6796, 0.5196, 0.7363], ["O", 0.8861, 0.8697, 0.645], ["O", 0.1611, 0.3109, 0.6009], ["O", 0.5607, 0.9953, 0.6015], ["O", 0.3359, 0.4193, 0.6537], ["Si", 0.5985, 0.3613, 0.7458], ["O", 0.8733, 0.3036, 0.8767], ["O", 0.4388, 0.6074, 0.9136], ["Si", 0.6616, 0.2762, 0.6653], ["O", 0.9988, 0.4926, 0.6002], ["O", 0.4991, 0.5091, 0.6021], ["O", 0.6228, 0.6252, 0.6459], ["O", 0.8072, 0.3883, 0.9314], ["Si", 0.7634, 0.9788, 0.8396], ["O", 0.3576, 0.6521, 0.9642], ["Sn", 0.852, 0.7113, 0.7342], ["O", 0.426, 0.217, 0.8318], ["Sn", 0.3963, 0.2365, 0.7944], ["O", 0.2096, 0.7477, 0.8256], ["O", 0.9717, 0.9317, 0.9599], ["O", 0.3586, 0.006, 0.9211], ["Sn", 0.4105, 0.0087, 0.6967], ["O", 0.0144, 0.5495, 0.9645], ["O", 0.4229, 0.9555, 0.8426], ["Si", 0.1745, 0.2913, 0.7624], ["O", 0.7584, 0.4899, 0.8805], ["O", 0.0012, 0.568, 0.8623], ["O", 0.8306, 0.6415, 0.6026], ["O", 0.4968, 0.8654, 0.9064], ["O", 0.1309, 0.1682, 0.6462], ["O", 0.8233, 0.1517, 0.7213], ["Si", 0.642, 0.9565, 0.7864], ["O", 0.103, 0.33, 0.6832], ["Si", 0.3843, 0.7063, 0.899], ["Sn", 0.3471, 0.9174, 0.8055], ["O", 0.6763, 0.2765, 0.7351], ["O", 0.0554, 0.2149, 0.9721], ["O", 0.2645, 0.1394, 0.6019], ["O", 0.433, 0.7213, 0.6586], ["O", 0.4381, 0.2834, 0.7346], ["O", 0.5782, 0.2034, 0.8725], ["O", 0.5102, 0.1913, 0.6801], ["O", 0.4875, 0.3826, 0.8728], ["O", 0.7821, 0.3087, 0.8345], ["Si", 0.6187, 0.4922, 0.8905], ["O", 0.2736, 0.0255, 0.7186], ["O", 0.9872, 0.3125, 0.9287], ["O", 0.2946, 0.0356, 0.7858], ["O", 0.955, 0.4246, 0.7269], ["O", 0.2395, 0.6295, 0.9173], ["O", 0.2437, 0.398, 0.9411], ["Si", 0.296, 0.8061, 0.8544], ["O", 0.3243, 0.6412, 0.6035], ["O", 0.0218, 0.2514, 0.7729], ["O", 0.5905, 0.4412, 0.9211], ["O", 0.6177, 0.3242, 0.5996], ["O", 0.7799, 0.1697, 0.9632], ["O", 0.2687, 0.2306, 0.6926], ["Si", 0.6996, 0.1002, 0.6187], ["Si", 0.3159, 0.5641, 0.937], ["Si", 0.2861, 0.1775, 0.7218], ["O", 0.7665, 0.0158, 0.6346], ["Si", 0.7168, 0.2045, 0.8629], ["O", 0.9678, 0.6358, 0.915], ["Sn", 0.4304, 0.5879, 0.6319], ["Si", 0.9978, 0.9684, 0.9284]]}, "structure_after_r2scan": {"lattice_angstrom": [[9.567, 5.524, 0.0], [-9.567, 5.524, 0.0], [0.0, 0.0, 49.654]], "sites_fractional": [["Ga", 0.997, 0.4983, 0.5646], ["Ga", 0.1708, 0.8369, 0.5663], ["Ga", 0.9982, 0.0037, 0.5639], ["Ga", 0.165, 0.3339, 0.5646], ["Ga", 0.336, 0.6661, 0.5649], ["Ga", 0.3293, 0.1664, 0.5669], ["Ga", 0.4988, 0.5005, 0.5644], ["Ga", 0.6728, 0.8348, 0.565], ["Ga", 0.5078, 0.0032, 0.5673], ["Ga", 0.6639, 0.3332, 0.5646], ["Ga", 0.8345, 0.6661, 0.5661], ["Ga", 0.8334, 0.174, 0.5636], ["N", 0.1692, 0.668, 0.5524], ["N", 0.339, 0.0035, 0.5538], ["N", 0.1642, 0.1663, 0.5512], ["N", 0.3328, 0.4999, 0.552], ["N", 0.503, 0.8327, 0.5532], ["N", 0.4928, 0.3319, 0.552], ["N", 0.6677, 0.6656, 0.5518], ["N", 0.8334, 0.0047, 0.5516], ["N", 0.664, 0.1687, 0.551], ["N", 0.8321, 0.4995, 0.5515], ["N", 0.0013, 0.8363, 0.5534], ["N", 0.0021, 0.3361, 0.5511], ["Ga", 0.167, 0.6669, 0.5132], ["Ga", 0.3349, 0.0011, 0.514], ["Ga", 0.1669, 0.1667, 0.5126], ["Ga", 0.3332, 0.4999, 0.5128], ["Ga", 0.5005, 0.8337, 0.5135], ["Ga", 0.4986, 0.3326, 0.513], ["Ga", 0.6671, 0.6663, 0.5129], ["Ga", 0.8333, 0.0008, 0.5126], ["Ga", 0.6656, 0.1667, 0.5126], ["Ga", 0.833, 0.4997, 0.5128], ["Ga", 0.0002, 0.8334, 0.5134], ["Ga", 0.0004, 0.3339, 0.5125], ["N", 0.0, 0.5, 0.4999], ["N", 0.1667, 0.8333, 0.4999], ["N", 0.0, 0.0, 0.4999], ["N", 0.1667, 0.3333, 0.4999], ["N", 0.3333, 0.6667, 0.4999], ["N", 0.3333, 0.1667, 0.4999], ["N", 0.5, 0.5, 0.4999], ["N", 0.6667, 0.8333, 0.4999], ["N", 0.5, 0.0, 0.4999], ["N", 0.6667, 0.3333, 0.4999], ["N", 0.8333, 0.6667, 0.4999], ["N", 0.8333, 0.1667, 0.4999], ["Ga", 0.0, 0.5, 0.4604], ["Ga", 0.1667, 0.8333, 0.4604], ["Ga", 0.0, 0.0, 0.4604], ["Ga", 0.1667, 0.3333, 0.4604], ["Ga", 0.3333, 0.6667, 0.4604], ["Ga", 0.3333, 0.1667, 0.4604], ["Ga", 0.5, 0.5, 0.4604], ["Ga", 0.6667, 0.8333, 0.4604], ["Ga", 0.5, 0.0, 0.4604], ["Ga", 0.6667, 0.3333, 0.4604], ["Ga", 0.8333, 0.6667, 0.4604], ["Ga", 0.8333, 0.1667, 0.4604], ["N", 0.1667, 0.6667, 0.4476], ["N", 0.3333, 1.0, 0.4476], ["N", 0.1667, 0.1667, 0.4476], ["N", 0.3333, 0.5, 0.4476], ["N", 0.5, 0.8333, 0.4476], ["N", 0.5, 0.3333, 0.4476], ["N", 0.6667, 0.6667, 0.4476], ["N", 0.8333, 1.0, 0.4476], ["N", 0.6667, 0.1667, 0.4476], ["N", 0.8333, 0.5, 0.4476], ["N", 0.0, 0.8333, 0.4476], ["N", 1.0, 0.3333, 0.4476], ["Ga", 0.1667, 0.6667, 0.4081], ["Ga", 0.3333, 1.0, 0.4081], ["Ga", 0.1667, 0.1667, 0.4081], ["Ga", 0.3333, 0.5, 0.4081], ["Ga", 0.5, 0.8333, 0.4081], ["Ga", 0.5, 0.3333, 0.4081], ["Ga", 0.6667, 0.6667, 0.4081], ["Ga", 0.8333, 1.0, 0.4081], ["Ga", 0.6667, 0.1667, 0.4081], ["Ga", 0.8333, 0.5, 0.4081], ["Ga", 0.0, 0.8333, 0.4081], ["Ga", 1.0, 0.3333, 0.4081], ["N", 0.0, 0.5, 0.3953], ["N", 0.1667, 0.8333, 0.3953], ["N", 0.0, 0.0, 0.3953], ["N", 0.1667, 0.3333, 0.3953], ["N", 0.3333, 0.6667, 0.3953], ["N", 0.3333, 0.1667, 0.3953], ["N", 0.5, 0.5, 0.3953], ["N", 0.6667, 0.8333, 0.3953], ["N", 0.5, 0.0, 0.3953], ["N", 0.6667, 0.3333, 0.3953], ["N", 0.8333, 0.6667, 0.3953], ["N", 0.8333, 0.1667, 0.3953], ["Ga", 0.0, 0.5, 0.3558], ["Ga", 0.1667, 0.8333, 0.3558], ["Ga", 0.0, 0.0, 0.3558], ["Ga", 0.1667, 0.3333, 0.3558], ["Ga", 0.3333, 0.6667, 0.3558], ["Ga", 0.3333, 0.1667, 0.3558], ["Ga", 0.5, 0.5, 0.3558], ["Ga", 0.6667, 0.8333, 0.3558], ["Ga", 0.5, 0.0, 0.3558], ["Ga", 0.6667, 0.3333, 0.3558], ["Ga", 0.8333, 0.6667, 0.3558], ["Ga", 0.8333, 0.1667, 0.3558], ["N", 0.1667, 0.6667, 0.3429], ["N", 0.3333, 1.0, 0.3429], ["N", 0.1667, 0.1667, 0.3429], ["N", 0.3333, 0.5, 0.3429], ["N", 0.5, 0.8333, 0.3429], ["N", 0.5, 0.3333, 0.3429], ["N", 0.6667, 0.6667, 0.3429], ["N", 0.8333, 1.0, 0.3429], ["N", 0.6667, 0.1667, 0.3429], ["N", 0.8333, 0.5, 0.3429], ["N", 0.0, 0.8333, 0.3429], ["N", 1.0, 0.3333, 0.3429], ["H", 0.3333, 1.0, 0.3224], ["H", 0.1667, 0.1667, 0.3224], ["H", 0.3333, 0.5, 0.3224], ["H", 0.5, 0.8333, 0.3224], ["H", 0.6667, 0.6667, 0.3224], ["H", 0.6667, 0.1667, 0.3224], ["H", 0.8333, 0.5, 0.3224], ["H", 0.0, 0.8333, 0.3224], ["H", 1.0, 0.3333, 0.3224], ["Ga", 0.0027, 0.5063, 0.0007], ["Ga", 0.1709, 0.8334, 0.9992], ["Ga", 0.0041, 0.0028, 0.9949], ["Ga", 0.1608, 0.324, 0.0019], ["Ga", 0.3345, 0.6638, 0.9995], ["Ga", 0.3349, 0.1652, 0.0008], ["Ga", 0.4999, 0.5009, 0.0012], ["Ga", 0.6689, 0.8392, 0.9975], ["Ga", 0.501, 0.9993, 0.0022], ["Ga", 0.6613, 0.3291, 0.0013], ["Ga", 0.8326, 0.6634, 0.9985], ["Ga", 0.8373, 0.1722, 0.9988], ["N", 0.1718, 0.6685, 0.0133], ["N", 0.3351, 0.9987, 0.0144], ["N", 0.1662, 0.1584, 0.0136], ["N", 0.3293, 0.4935, 0.013], ["N", 0.5006, 0.8312, 0.0129], ["N", 0.4962, 0.3328, 0.0146], ["N", 0.671, 0.6729, 0.0119], ["N", 0.839, 0.0046, 0.0111], ["N", 0.6671, 0.1662, 0.0137], ["N", 0.8305, 0.4985, 0.013], ["N", 0.9996, 0.83, 0.0108], ["N", 0.9988, 0.3382, 0.0134], ["Ga", 0.1679, 0.6676, 0.0521], ["Ga", 0.3332, 0.9997, 0.0527], ["Ga", 0.166, 0.164, 0.0522], ["Ga", 0.3325, 0.499, 0.0523], ["Ga", 0.5004, 0.8327, 0.052], ["Ga", 0.4989, 0.3327, 0.0529], ["Ga", 0.6685, 0.6687, 0.0515], ["Ga", 0.8349, 0.0006, 0.0508], ["Ga", 0.667, 0.1666, 0.0525], ["Ga", 0.833, 0.5003, 0.0521], ["Ga", 0.9999, 0.8333, 0.0508], ["Ga", 0.999, 0.3338, 0.0523], ["N", 0.0, 0.5, 0.0652], ["N", 0.1667, 0.8333, 0.0652], ["N", 0.0, 0.0, 0.0652], ["N", 0.1667, 0.3333, 0.0652], ["N", 0.3333, 0.6667, 0.0652], ["N", 0.3333, 0.1667, 0.0652], ["N", 0.5, 0.5, 0.0652], ["N", 0.6667, 0.8333, 0.0652], ["N", 0.5, 0.0, 0.0652], ["N", 0.6667, 0.3333, 0.0652], ["N", 0.8333, 0.6667, 0.0652], ["N", 0.8333, 0.1667, 0.0652], ["Ga", 0.0, 0.5, 0.1046], ["Ga", 0.1667, 0.8333, 0.1046], ["Ga", 0.0, 0.0, 0.1046], ["Ga", 0.1667, 0.3333, 0.1046], ["Ga", 0.3333, 0.6667, 0.1046], ["Ga", 0.3333, 0.1667, 0.1046], ["Ga", 0.5, 0.5, 0.1046], ["Ga", 0.6667, 0.8333, 0.1046], ["Ga", 0.5, 0.0, 0.1046], ["Ga", 0.6667, 0.3333, 0.1046], ["Ga", 0.8333, 0.6667, 0.1046], ["Ga", 0.8333, 0.1667, 0.1046], ["N", 0.1667, 0.6667, 0.1175], ["N", 0.3333, 1.0, 0.1175], ["N", 0.1667, 0.1667, 0.1175], ["N", 0.3333, 0.5, 0.1175], ["N", 0.5, 0.8333, 0.1175], ["N", 0.5, 0.3333, 0.1175], ["N", 0.6667, 0.6667, 0.1175], ["N", 0.8333, 1.0, 0.1175], ["N", 0.6667, 0.1667, 0.1175], ["N", 0.8333, 0.5, 0.1175], ["N", 0.0, 0.8333, 0.1175], ["N", 1.0, 0.3333, 0.1175], ["Ga", 0.1667, 0.6667, 0.1569], ["Ga", 0.3333, 1.0, 0.1569], ["Ga", 0.1667, 0.1667, 0.1569], ["Ga", 0.3333, 0.5, 0.1569], ["Ga", 0.5, 0.8333, 0.1569], ["Ga", 0.5, 0.3333, 0.1569], ["Ga", 0.6667, 0.6667, 0.1569], ["Ga", 0.8333, 1.0, 0.1569], ["Ga", 0.6667, 0.1667, 0.1569], ["Ga", 0.8333, 0.5, 0.1569], ["Ga", 0.0, 0.8333, 0.1569], ["Ga", 1.0, 0.3333, 0.1569], ["N", 0.0, 0.5, 0.1698], ["N", 0.1667, 0.8333, 0.1698], ["N", 0.0, 0.0, 0.1698], ["N", 0.1667, 0.3333, 0.1698], ["N", 0.3333, 0.6667, 0.1698], ["N", 0.3333, 0.1667, 0.1698], ["N", 0.5, 0.5, 0.1698], ["N", 0.6667, 0.8333, 0.1698], ["N", 0.5, 0.0, 0.1698], ["N", 0.6667, 0.3333, 0.1698], ["N", 0.8333, 0.6667, 0.1698], ["N", 0.8333, 0.1667, 0.1698], ["Ga", 0.0, 0.5, 0.2092], ["Ga", 0.1667, 0.8333, 0.2092], ["Ga", 0.0, 0.0, 0.2092], ["Ga", 0.1667, 0.3333, 0.2092], ["Ga", 0.3333, 0.6667, 0.2092], ["Ga", 0.3333, 0.1667, 0.2092], ["Ga", 0.5, 0.5, 0.2092], ["Ga", 0.6667, 0.8333, 0.2092], ["Ga", 0.5, 0.0, 0.2092], ["Ga", 0.6667, 0.3333, 0.2092], ["Ga", 0.8333, 0.6667, 0.2092], ["Ga", 0.8333, 0.1667, 0.2092], ["N", 0.1667, 0.6667, 0.2221], ["N", 0.3333, 1.0, 0.2221], ["N", 0.1667, 0.1667, 0.2221], ["N", 0.3333, 0.5, 0.2221], ["N", 0.5, 0.8333, 0.2221], ["N", 0.5, 0.3333, 0.2221], ["N", 0.6667, 0.6667, 0.2221], ["N", 0.8333, 1.0, 0.2221], ["N", 0.6667, 0.1667, 0.2221], ["N", 0.8333, 0.5, 0.2221], ["N", 0.0, 0.8333, 0.2221], ["N", 1.0, 0.3333, 0.2221], ["H", 0.3333, 1.0, 0.2427], ["H", 0.1667, 0.1667, 0.2427], ["H", 0.3333, 0.5, 0.2427], ["H", 0.5, 0.8333, 0.2427], ["H", 0.6667, 0.6667, 0.2427], ["H", 0.6667, 0.1667, 0.2427], ["H", 0.8333, 0.5, 0.2427], ["H", 0.0, 0.8333, 0.2427], ["H", 1.0, 0.3333, 0.2427], ["O", 0.2594, 0.4514, 0.7427], ["O", 0.2846, 0.6635, 0.702], ["Si", 0.8406, 0.9401, 0.621], ["O", 0.5027, 0.918, 0.7822], ["Si", 0.6294, 0.4655, 0.9517], ["Si", 0.8362, 0.2622, 0.9344], ["O", 0.8633, 0.8854, 0.9117], ["O", 0.7145, 0.0673, 0.8543], ["O", 0.7551, 0.1409, 0.7883], ["O", 0.6705, 0.1828, 0.6428], ["Si", 0.2217, 0.3014, 0.6687], ["Si", 0.938, 0.626, 0.8839], ["O", 0.7503, 0.8374, 0.7064], ["Si", 0.1025, 0.2737, 0.9396], ["Sn", 0.1575, 0.4728, 0.713], ["O", 0.6197, 0.3301, 0.966], ["Si", 0.9608, 0.4242, 0.8508], ["O", 0.2134, 0.8571, 0.9635], ["O", 0.9413, 0.1117, 0.8277], ["Si", 0.3412, 0.0031, 0.953], ["O", 0.8063, 0.3208, 0.6859], ["O", 0.8262, 0.2046, 0.5989], ["Sn", 0.6725, 0.501, 0.62], ["O", 0.8111, 0.8966, 0.8596], ["O", 0.5292, 0.5128, 0.9654], ["Sn", 0.706, 0.973, 0.7239], ["O", 0.1907, 0.1876, 0.7425], ["O", 0.728, 0.8327, 0.5998], ["O", 0.8028, 0.5942, 0.9582], ["Si", 0.8311, 0.3125, 0.7176], ["Si", 0.1531, 0.1769, 0.6141], ["O", 0.1219, 0.9473, 0.9126], ["O", 0.3277, 0.1243, 0.8781], ["Sn", 0.6162, 0.9718, 0.9383], ["O", 0.3625, 0.7149, 0.8668], ["O", 0.9416, 0.7665, 0.8738], ["O", 0.7144, 0.9138, 0.7603], ["Si", 0.9179, 0.5536, 0.9425], ["O", 0.0704, 0.1405, 0.922], ["O", 0.063, 0.4195, 0.8281], ["O", 0.6744, 0.6628, 0.885], ["Si", 0.2632, 0.9863, 0.8968], ["O", 0.8872, 0.6982, 0.6942], ["Si", 0.3102, 0.7266, 0.6717], ["O", 0.1705, 0.6198, 0.6546], ["O", 0.3306, 0.1337, 0.9646], ["O", 0.5294, 0.9498, 0.7129], ["O", 0.2363, 0.8538, 0.8784], ["O", 0.6925, 0.9037, 0.8137], ["O", 0.3204, 0.8778, 0.6706], ["O", 0.603, 0.3675, 0.7778], ["O", 0.6704, 0.8673, 0.9614], ["O", 0.3048, 0.3379, 0.7869], ["O", 0.1896, 0.8319, 0.6026], ["Sn", 0.156, 0.657, 0.6172], ["Sn", 0.9413, 0.2558, 0.8049], ["Si", 0.4695, 0.2359, 0.8628], ["O", 0.9925, 0.0394, 0.6033], ["O", 0.7306, 0.1344, 0.9152], ["O", 0.4875, 0.004, 0.964], ["Sn", 0.7767, 0.7497, 0.6724], ["O", 0.7122, 0.4411, 0.6543], ["Si", 0.8234, 0.8055, 0.8829], ["O", 0.688, 0.5477, 0.7364], ["O", 0.8937, 0.8809, 0.6451], ["O", 0.1649, 0.316, 0.6011], ["O", 0.56, 0.0019, 0.6022], ["O", 0.3429, 0.433, 0.6531], ["Si", 0.6187, 0.387, 0.7452], ["O", 0.8927, 0.3141, 0.8764], ["O", 0.4571, 0.6234, 0.9133], ["Si", 0.6818, 0.2914, 0.6652], ["O", 1.0, 0.4983, 0.6011], ["O", 0.5068, 0.5151, 0.6023], ["O", 0.629, 0.6294, 0.6467], ["O", 0.8155, 0.396, 0.9318], ["Si", 0.7907, 0.994, 0.839], ["O", 0.3591, 0.6463, 0.9642], ["Sn", 0.8571, 0.7366, 0.7329], ["O", 0.4472, 0.2238, 0.8308], ["Sn", 0.4197, 0.2549, 0.7938], ["O", 0.2291, 0.7674, 0.8248], ["O", 0.9875, 0.9421, 0.9598], ["O", 0.3729, 0.0159, 0.9211], ["Sn", 0.4265, 0.0276, 0.6955], ["O", 0.0203, 0.557, 0.9653], ["O", 0.4442, 0.969, 0.843], ["Si", 0.2002, 0.3134, 0.7618], ["O", 0.7772, 0.5005, 0.881], ["O", 0.0217, 0.5798, 0.863], ["O", 0.8381, 0.6498, 0.6024], ["O", 0.5075, 0.8775, 0.9064], ["O", 0.1411, 0.1768, 0.6466], ["O", 0.8395, 0.1713, 0.7228], ["Si", 0.6672, 0.9704, 0.7866], ["O", 0.1145, 0.3394, 0.6838], ["Si", 0.3981, 0.7184, 0.8986], ["Sn", 0.3733, 0.938, 0.8056], ["O", 0.7071, 0.3144, 0.7347], ["O", 0.0744, 0.2304, 0.971], ["O", 0.2698, 0.1457, 0.6021], ["O", 0.4479, 0.737, 0.6574], ["O", 0.4593, 0.302, 0.7338], ["O", 0.6002, 0.2157, 0.8719], ["O", 0.5335, 0.2148, 0.6814], ["O", 0.5077, 0.3933, 0.8713], ["O", 0.8059, 0.3272, 0.8341], ["Si", 0.636, 0.503, 0.8895], ["O", 0.2911, 0.0434, 0.7179], ["O", 0.0005, 0.328, 0.9292], ["O", 0.3257, 0.0557, 0.7843], ["O", 0.9802, 0.4463, 0.7261], ["O", 0.2526, 0.6376, 0.9167], ["O", 0.2587, 0.4029, 0.9372], ["Si", 0.3136, 0.82, 0.8539], ["O", 0.3287, 0.6458, 0.6034], ["O", 0.0482, 0.2747, 0.7727], ["O", 0.6027, 0.4533, 0.9202], ["O", 0.6267, 0.3306, 0.6], ["O", 0.7914, 0.1798, 0.9635], ["O", 0.2889, 0.2505, 0.6921], ["Si", 0.7011, 0.1043, 0.6189], ["Si", 0.3289, 0.5698, 0.9357], ["Si", 0.3066, 0.1967, 0.7211], ["O", 0.7683, 0.0201, 0.6349], ["Si", 0.7386, 0.2185, 0.8615], ["O", 0.9825, 0.646, 0.9156], ["Sn", 0.4411, 0.5997, 0.6312], ["Si", 0.0102, 0.9764, 0.9281]]}, "definitions": "The barrier for holes is the channel's valence edge less the insulator's, and that for electrons is the insulator's conduction edge less the channel's. By our own rule, the glass's valence edge passes over one filled level for every 20 anions, which in oxides usually puts it 0.2 to 0.7 eV under the highest, and with nitrogen can put it further. Its conduction edge passes over up to as many empty levels that are spread over fewer than ten atoms.", "run_times": ["r²SCAN and HSE06 on the channel's crystal (4 atoms): 11 s on 16 vCPUs (Intel Xeon).", "melt, quench and vibrations of the glass with PET-MAD, 6 runs (111 atoms): 986 to 2,793 s each on 4 vCPUs (AMD EPYC, Intel Xeon).", "r²SCAN relaxation of the glass in the DFT code, 6 runs (111 atoms): 178 to 680 s each on 16 vCPUs (AMD EPYC, Intel Xeon).", "levels of the glass in the DFT code, once with HSE06 and twice with dielectric-dependent PBE0, 6 runs (111 atoms): 250 to 629 s each on 16 vCPUs (AMD EPYC, Intel Xeon).", "melt and quench of the insulator on the channel with PET-MAD, 10 runs (297 atoms): 581 to 1,803 s each on 16 vCPUs (AMD EPYC, Intel Xeon).", "r²SCAN relaxation of the stack in the DFT code, 10 runs (387 atoms): 450 to 1,264 s each on 16 vCPUs (AMD EPYC, Intel Xeon)."]}